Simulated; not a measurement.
{"formula": "Ca2ZnFeSi4O12", "space_group": "C2", "property": "altermagnetism and spin splitting", "method": {"name": "r²SCAN+U (U = 2.5 eV on Fe)", "program": "dft", "known_error": "Its classing of a given order agreed with a second analysis for all 137 antiferromagnets in our tests, so it is as sure as the calculated order and structure."}, "notes": ["The remaining notes are on the crystal's structure and ground state.", "In our tests on oxides, the gap in r²SCAN with a U missed measured ones by 0.5 eV on average, and was about as often too wide as too narrow.", "r²SCAN+U can choose the wrong magnetic order, or give one to a crystal that really has none."], "values": {"is_altermagnet": false, "largest_spin_moment_within_a_sphere_μB": 3.48}, "structure": {"cell": {"a": 9.825, "b": 8.993, "c": 5.261, "beta": 105.33}, "sites": [["Ca", "2a", 0, 0, 0], ["Ca", "2b", 0, 0.5988, 0.5], ["Zn", "2a", 0, 0.3922, 0], ["Fe", "2b", 0, 0.2059, 0.5], ["Si", "4c", 0.2124, 0.705, 0.0168], ["Si", "4c", 0.2131, 0.89, 0.5185], ["O", "4c", 0.1174, 0.3891, 0.3956], ["O", "4c", 0.1186, 0.2093, 0.9032], ["O", "4c", 0.138, 0.5495, 0.9254], ["O", "4c", 0.1377, 0.0445, 0.427], ["O", "4c", 0.1491, 0.8165, 0.7543], ["O", "4c", 0.1509, 0.7782, 0.2561]], "relaxed_in": "r²SCAN+U (U = 2.5 eV on Fe)", "starting_structure": "a calculated one from the Materials Project"}, "ground_state": {"method": "r²SCAN+U", "program": "dft", "energy_above_hull_meV_per_atom": 6, "magnetic_order": "antiferromagnetic"}, "notes_on_the_results": {"notes": ["In the calculated order, spins are parallel out to 5.26 Å, and opposed in all of the Fe–Fe pairs at 6.66 Å and in all at 7.64 Å. The real crystal's pattern can be another.", "It isn't an altermagnet, since a translation takes one spin's atoms to the other's, which makes the two spins' bands the same at every k-point. None of the orders that were searched is one."]}}